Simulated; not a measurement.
{"formula": "MgHfIrIn", "space_group": "P4mm", "property": "relaxed structure and formation energy", "method": {"name": "r²SCAN", "program": "dft", "known_error": "On alloys and other crystals with few anions or none in our tests, it missed measured formation enthalpies by 0.05 eV per atom and volumes by 1.5% on average. Its competing phases and elements may have used any of our builds. Put on one zero, their energies agreed within 0.13 meV per atom in nine of ten, but about one magnetic run in fifty ended in another state."}, "notes": ["A learned potential took the relaxation's first steps, and DFT finished it. No distortion of lower symmetry was looked for, except any that an order of spins or orbitals brings, so the crystal may be unstable against one.", "In our tests the cohesive energies of 22 transition metals missed by 0.4 eV per atom on average, and a compound carries its elements' errors in proportion.", "The states at the Fermi level are averaged over about 0.1 eV.", "Our list of phases has no other structure of this formula, so none was compared."], "values": {"formation_energy_eV_per_atom": -0.544, "energy_above_hull_meV_per_atom": 59, "cohesive_energy_eV_per_atom": 4.94, "band_gap_eV": 0.0, "states_at_fermi_level_per_eV_per_atom": 0.2, "unenhanced_sommerfeld_coefficient_mJ_per_K2_per_mol_of_atoms": 0.47, "density_g_per_cm3": 11.23, "volume_Å3_per_atom": 18.85, "magnetic_order": "antiferromagnetic", "kind_of_order_is_decided_in_this_method": true, "net_moment_μB_per_formula_unit": 0.0, "dimensions_of_bonding": 3, "is_polar": true, "nearest_neighbours_Å": {"Hf–Ir": 2.74, "Mg–Ir": 2.76, "Mg–In": 3.1}, "neighbours": {"Mg": "4 Ir at 2.76 Å, 4 In at 3.10 Å, 4 Mg at 3.15 Å and 1 Hf at 3.23 Å", "Hf": "4 Ir at 2.74 Å, 4 In at 3.14 Å, 4 Hf at 3.15 Å and 1 Mg at 3.23 Å", "Ir": "4 Hf at 2.74 Å, 4 Mg at 2.76 Å and 4 Ir at 3.15 Å [distorted cuboctahedron]", "In": "4 Mg at 3.10 Å, 4 Hf at 3.14 Å and 4 In at 3.15 Å [cuboctahedron]"}, "shortest_distances_of_other_pairs_Å": {"Ir–In": 3.78}, "lowest_mixture_of_other_formulas": [{"formula": "Hf3Ir2In3", "space_group": "P-62m", "share_of_atoms": 0.4, "formation_energy_eV_per_atom": -0.692, "structure_is_from": "OQMD"}, {"formula": "Mg2In", "space_group": "P-62m", "share_of_atoms": 0.3, "formation_energy_eV_per_atom": -0.13, "structure_is_from": "the Materials Project"}, {"formula": "MgHfIr2", "space_group": "Fm-3m", "share_of_atoms": 0.2, "formation_energy_eV_per_atom": -0.908, "structure_is_from": "the Materials Project"}, {"formula": "HfIr", "space_group": "Cmcm", "share_of_atoms": 0.1, "formation_energy_eV_per_atom": -1.053, "structure_is_by_analogy": true}], "energy_above_that_mixture_meV_per_atom": 59}, "structure": {"cell": {"a": 3.152, "c": 7.587}, "sites": [["Mg", "1a", 0, 0, 0], ["Hf", "1a", 0, 0, 0.4258], ["Ir", "1b", 0.5, 0.5, 0.2154], ["In", "1b", 0.5, 0.5, 0.7167]], "relaxed_in": "r²SCAN", "before_relaxation": {"source": "a calculated one from the Alexandria database", "space_group": "P4mm", "cell": {"a": 3.155, "c": 7.772}, "sites": [["Mg", "1a", 0, 0, 0], ["Hf", "1a", 0, 0, 0.4222], ["Ir", "1b", 0.5, 0.5, 0.2169], ["In", "1b", 0.5, 0.5, 0.7133]]}}, "notes_on_the_results": {"notes": ["The hull is built from a list of measured and predicted phases of these elements, in the same method. Most of those were relaxed by a learned potential and then loosely by DFT, which in a few left the potential's cell as it was. Unlike the crystal, the competing phases and elements weren't searched for opposed orders of spins that no one atom holds, which could lower some of them.", "The formation energy is relative to hcp Mg, hcp Hf, fcc Ir and tetragonal In.", "Each spin is spread over several atoms or lies between them. The spin density's absolute value adds up to 0.24 μB per formula unit, and the moments within atomic spheres, without their signs, to 0.12. The state that counts as parallel spins has a net moment of 0.14 μB per formula unit, though part of that state's own spin density is opposed, so that its absolute value adds up to 0.20. DFT often gives a metal weak moments that the real one lacks, so this one's may not be real.", "It has no gap, as the valence and conduction bands overlap, by at least 0.41 eV.", "Its bands and formation energy have no values with spin–orbit coupling, since the run with it ended with other moments than the run without, which may or may not be the coupling's doing. Those runs have no gap, with the coupling or without it.", "The calculation leaves out spin–orbit coupling, which would change its few states at the Fermi level."]}, "run_times": {"relaxation_and_ground_state": ["The learned potential PET-MAD, first guess at the structure, which DFT may not use (4 atoms): 16 s on 4 vCPUs (AMD EPYC).", "r²SCAN single point, 10 runs: from 7 s (4 atoms, 384 k-points, light settings) to 22 s (8 atoms, 256 k-points, spin-polarised, light settings) on 4 vCPUs (AMD EPYC), summing to 2.2 min.", "r²SCAN relaxation (4 atoms, 486 k-points, spin-polarised, 6 steps): 26 s on 4 vCPUs (AMD EPYC).", "r²SCAN relaxation, 2 runs (4 atoms, 2,700 k-points, 7 steps): 19 s and 41 s (spin-polarised) on 16 vCPUs (AMD EPYC).", "r²SCAN single point, 6 runs (spin-polarised): from 15 s (4 atoms, 196 k-points, light settings) to 5.9 min (8 atoms, 1,350 k-points) on 4 vCPUs (Intel Xeon), summing to 15 min.", "r²SCAN single point, 2 runs (8 atoms, 3,200 k-points, spin-polarised): 13 to 19 min each on 4 vCPUs (Intel Xeon).", "r²SCAN single point with band energies, 4 runs (8 atoms, 1,350 k-points, spin-polarised): from 97 s (bands at 10 k-points) to 5.6 min (bands at 473 k-points) on 4 vCPUs (Intel Xeon), summing to 12 min.", "r²SCAN single point with density of states (8 atoms, 162 k-points, 1,296-point k-mesh for the density of states, spin-polarised): 2.1 min on 4 vCPUs (Intel Xeon).", "r²SCAN+SOC single point with density of states (8 atoms, 162 k-points, 1,296-point k-mesh for the density of states): 10 min on 4 vCPUs (Intel Xeon).", "r²SCAN+SOC single point with band energies (8 atoms, 162 k-points, bands at 10 k-points): 7.5 min on 4 vCPUs (Intel Xeon).", "Together these used 5.8 vCPU-hours."]}}